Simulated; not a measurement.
{"series": "Al(CH2CHCH2)Cl* → Al(CH2CHCH2)* + Cl*, on the clean faces of conductors", "what_changes": "the face", "about": "These values are gathered from the members' own records, and the series may have further members that aren't given here. A pair of members is compared in the methods that have both. The methods disagree on it if two put it in opposite orders, each by more than any stated margin, and it's otherwise too close to tell if one is within that margin. Signs are counted likewise. A percentage is null where the mean size is within the margin. Agreement between methods doesn't show that they're right.", "quantities": [{"quantity": "the reaction's energy, in eV", "methods_and_checks": ["Plane-wave PAW DFT. rev-vdW-DF2 made the structures and vibrations, from starts that learned potentials proposed, and r²SCAN+rVV10, optB88-vdW and RPBE are single points on those structures. optB88-vdW is close kin to rev-vdW-DF2, so their agreement shows little, and RPBE has no dispersion, so it binds large fragments too weakly. A star marks what is adsorbed. Each fragment is alone in its cell on a clean face, where a film that grows is crowded and rough. Energies are electronic, with no zero-point energy unless they say so. Against 9 binding energies of H, O and small molecules on Ru, Rh and Ir, derived from measurements, the mean absolute error was 0.33 eV (29% of the mean size) in rev-vdW-DF2, 0.49 (43%) in r²SCAN+rVV10, 0.33 (29%) in optB88-vdW and 0.29 (25%) in RPBE. In rev-vdW-DF2, all of them were too strong. RPBE's error is mostly that of NH₃ and two alkanes, which it binds too weakly or not at all. In rev-vdW-DF2, 7 differences between them of over 0.2 eV (0.61 on average) were 25% off, and 100% had the right sign. So rev-vdW-DF2 missed our pass mark (0.2 eV and 25%, with differences under 50% off and 85% right in sign). Trends between faces are barely tested. No measured case had a halogen, a precursor or a large ligand, or was on Mo or a compound. In all 26 whole reactions that were checked against tabulated enthalpies (of metal halides, carbonyls and RuO₄), all four methods put the way from the gaseous precursor to the film too far uphill, by a mean 1.6 to 1.9 eV a molecule (47% to 57% of the mean size). Their spread doesn't show this error, and how it's shared among the steps is unknown."], "members": [{"member": "CoAl(110)", "rev-vdW-DF2": 0.1, "r²SCAN+rVV10": -0.01, "optB88-vdW": 0.19, "RPBE": 0.36}, {"member": "IrAl(110)", "rev-vdW-DF2": 0.75, "r²SCAN+rVV10": 0.8, "optB88-vdW": 0.8, "RPBE": 0.97}, {"member": "NiAl(100)", "rev-vdW-DF2": -0.22, "r²SCAN+rVV10": -0.24, "optB88-vdW": -0.19, "RPBE": 0.03}, {"member": "NiAl(110)", "rev-vdW-DF2": 0.56, "r²SCAN+rVV10": 0.47, "optB88-vdW": 0.6, "RPBE": 0.56}, {"member": "Ni₂Al₃(10-11)", "rev-vdW-DF2": 0.0, "r²SCAN+rVV10": 0.06, "optB88-vdW": -0.01, "RPBE": -0.07}, {"member": "RhAl(110)", "rev-vdW-DF2": 0.46, "r²SCAN+rVV10": 0.43, "optB88-vdW": 0.48, "RPBE": 0.41}], "agreement": {"margin": 0.05, "all methods but RPBE": {"on_each_member's_sign": {"agree": 4, "disagree": 0, "too_close_to_tell": 2}, "on_each_pair's_order": {"agree": 13, "disagree": 1, "too_close_to_tell": 1}}, "all methods": {"on_each_member's_sign": {"agree": 3, "disagree": 1, "too_close_to_tell": 2}, "on_each_pair's_order": {"agree": 11, "disagree": 2, "too_close_to_tell": 2}}, "r²SCAN+rVV10 against rev-vdW-DF2": {"on_each_member's_sign": {"agree": 4, "disagree": 0, "too_close_to_tell": 2}, "on_each_pair's_order": {"agree": 13, "disagree": 1, "too_close_to_tell": 1}, "mean_difference": -0.0233, "mean_absolute_difference_as_percent_of_the_mean_size": 17.2, "mean_absolute_difference_in_changes_between_members_as_percent_of_their_mean_size": 18.6}, "optB88-vdW against rev-vdW-DF2": {"on_each_member's_sign": {"agree": 5, "disagree": 0, "too_close_to_tell": 1}, "on_each_pair's_order": {"agree": 15, "disagree": 0}, "mean_difference": 0.0367, "mean_absolute_difference_as_percent_of_the_mean_size": 11.5, "mean_absolute_difference_in_changes_between_members_as_percent_of_their_mean_size": 8.7}, "RPBE against rev-vdW-DF2": {"on_each_member's_sign": {"agree": 4, "disagree": 0, "too_close_to_tell": 2}, "on_each_pair's_order": {"agree": 13, "disagree": 1, "too_close_to_tell": 1}, "mean_difference": 0.102, "mean_absolute_difference_as_percent_of_the_mean_size": 40.7, "mean_absolute_difference_in_changes_between_members_as_percent_of_their_mean_size": 40.2}}}, {"quantity": "the barrier, as the rise from the reactants to the highest of them, the top and the products, in eV", "methods_and_checks": ["Plane-wave PAW DFT. rev-vdW-DF2 made the structures and vibrations, from starts that learned potentials proposed, and r²SCAN+rVV10, optB88-vdW and RPBE are single points on those structures. optB88-vdW is close kin to rev-vdW-DF2, so their agreement shows little, and RPBE has no dispersion, so it binds large fragments too weakly. A star marks what is adsorbed. Each fragment is alone in its cell on a clean face, where a film that grows is crowded and rough. Energies are electronic, with no zero-point energy unless they say so. Against 15 barriers of small molecules on Ru, Rh, Ir and NiAl, derived from measurements (three are those of functionals that match molecular beams, one of them RPBE), the mean absolute error was 0.41 eV (46% of the mean size) in rev-vdW-DF2, 0.50 (55%) in r²SCAN+rVV10, 0.35 (39%) in optB88-vdW and 0.16 (18%) in RPBE. On average rev-vdW-DF2 put the 7 from the gas 0.56 eV (77%) too low, the 5 splittings on the surface 0.29 eV (31%) too low and the 3 recombinations 0.28 eV (22%) too high. In rev-vdW-DF2, 29 differences between them of over 0.2 eV (0.87 on average) were 58% off, and 86% had the right sign. So rev-vdW-DF2 missed our pass mark (0.2 eV and 25%, with differences under 50% off and 85% right in sign). RPBE met it. Trends between faces are barely tested. No measured case had a halogen, a precursor or a large ligand, or was on Mo or a silicide. In all 26 whole reactions that were checked against tabulated enthalpies (of metal halides, carbonyls and RuO₄), all four methods put the way from the gaseous precursor to the film too far uphill, by a mean 1.6 to 1.9 eV a molecule (47% to 57% of the mean size). Their spread doesn't show this error, and how it's shared among the steps is unknown."], "members": [{"member": "CoAl(110)", "rev-vdW-DF2": 0.36, "r²SCAN+rVV10": 0.38, "optB88-vdW": 0.38, "RPBE": 0.51}, {"member": "IrAl(110)", "rev-vdW-DF2": 0.9, "r²SCAN+rVV10": 1.04, "optB88-vdW": 0.8, "RPBE": 0.97}, {"member": "NiAl(100)", "rev-vdW-DF2": 0.27, "r²SCAN+rVV10": 0.35, "optB88-vdW": 0.28, "RPBE": 0.36}, {"member": "NiAl(110)", "rev-vdW-DF2": 0.67, "r²SCAN+rVV10": 0.62, "optB88-vdW": 0.72, "RPBE": 0.67}, {"member": "Ni₂Al₃(10-11)", "rev-vdW-DF2": 0.2, "r²SCAN+rVV10": 0.21, "optB88-vdW": 0.22, "RPBE": 0.2}, {"member": "RhAl(110)", "rev-vdW-DF2": 0.56, "r²SCAN+rVV10": 0.58, "optB88-vdW": 0.53, "RPBE": 0.48}], "agreement": {"margin": 0.05, "all methods but RPBE": {"on_each_member's_sign": {"agree": 6, "disagree": 0}, "on_each_pair's_order": {"agree": 13, "disagree": 0, "too_close_to_tell": 2}}, "all methods": {"on_each_member's_sign": {"agree": 6, "disagree": 0}, "on_each_pair's_order": {"agree": 12, "disagree": 0, "too_close_to_tell": 3}}, "r²SCAN+rVV10 against rev-vdW-DF2": {"on_each_member's_sign": {"agree": 6, "disagree": 0}, "on_each_pair's_order": {"agree": 13, "disagree": 0, "too_close_to_tell": 2}, "mean_difference": 0.0367, "mean_absolute_difference_as_percent_of_the_mean_size": 10.8, "mean_absolute_difference_in_changes_between_members_as_percent_of_their_mean_size": 23.7}, "optB88-vdW against rev-vdW-DF2": {"on_each_member's_sign": {"agree": 6, "disagree": 0}, "on_each_pair's_order": {"agree": 15, "disagree": 0}, "mean_difference": -0.005, "mean_absolute_difference_as_percent_of_the_mean_size": 7.8, "mean_absolute_difference_in_changes_between_members_as_percent_of_their_mean_size": 18.6}, "RPBE against rev-vdW-DF2": {"on_each_member's_sign": {"agree": 6, "disagree": 0}, "on_each_pair's_order": {"agree": 14, "disagree": 0, "too_close_to_tell": 1}, "mean_difference": 0.0383, "mean_absolute_difference_as_percent_of_the_mean_size": 13.2, "mean_absolute_difference_in_changes_between_members_as_percent_of_their_mean_size": 30.4}}}]}